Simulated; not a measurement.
{"formula": "Rb2CuVCl6", "space_group": "P-3m1", "property": "electric field gradients and quadrupole couplings", "method": {"name": "r²SCAN+U+rVV10 (U = 1 eV on V)", "program": "dft", "known_error": "In our tests on 74 crystals, none a known magnet or with a U, 83 quadrupole couplings lay typically 10% from the measured ones, but small ones can be far off, and in four salts with nearly degenerate d orbitals Fe's Mössbauer splittings were mostly 1.6 to 3 times too large."}, "notes": ["The gradients are for atoms at rest. Vzz is the tensor's principal value of largest size. A coupling is the size of eQVzz/h, for the isotope's tabulated quadrupole moment Q (Stone, IAEA, INDC(NDS)-0833, 2021).", "The gradients are those of the magnetic state, whose order, uneven filling of the orbitals or slight distortion can give a site a gradient or an asymmetry that the structure's symmetry forbids. Where it makes a site's atoms differ, the largest is given. An NQR line leaves out the hyperfine field of that order, which would split it.", "The remaining notes are on the crystal's structure and ground state.", "r²SCAN binds monovalent Cu in halides too weakly against divalent Cu and the metal, by 0.3 to 0.5 eV for each Cu atom in our tests against measurement. So it makes the real CuCl, CuBr and CuI unstable, and halides with less Cu too stable.", "In our tests on five chlorides and bromides, the gap in r²SCAN with a U was up to 1.5 eV too narrow.", "r²SCAN+U+rVV10 can choose the wrong magnetic order, or give one to a crystal that really has none."], "caution": "Some of these results are doubtful; see the notes after them.", "values": {"sites": {"Rb": {"Vzz_1e21_V_per_m2": 1.24, "asymmetry": 0.0, "isotope": "87Rb", "quadrupole_coupling_size_MHz": 3.99, "highest_NQR_line_MHz": 1.99}, "Cu": {"Vzz_1e21_V_per_m2": 6.86, "asymmetry": 0.0, "Vzz_axis": "along c", "isotope": "63Cu", "quadrupole_coupling_size_MHz": 36.5, "highest_NQR_line_MHz": 18.3}, "V": {"Vzz_1e21_V_per_m2": 6.4, "asymmetry": 0.0, "isotope": "51V", "quadrupole_coupling_size_MHz": 8.04, "highest_NQR_line_MHz": 1.72}, "Cl": {"Vzz_1e21_V_per_m2": -7.36, "asymmetry": 0.94, "isotope": "35Cl", "quadrupole_coupling_size_MHz": 14.5, "highest_NQR_line_MHz": 8.27}}}, "structure": {"cell": {"a": 6.963, "c": 5.793}, "sites": [["Rb", "2d", "1/3", "2/3", 0.2446], ["Cu", "1a", 0, 0, 0], ["V", "1b", 0, 0, 0.5], ["Cl", "6i", 0.1635, 0.8365, 0.7377]], "relaxed_in": "r²SCAN+U+rVV10 (U = 1 eV on V)", "starting_structure": "a calculated one, made by putting other elements into a structure from the Materials Project or the Crystallography Open Database and relaxing it with the learned potential PET-OMat"}, "ground_state": {"method": "r²SCAN+U+rVV10", "program": "dft", "energy_above_hull_meV_per_atom": 1, "magnetic_order": "ferromagnetic", "kind_of_order_is_decided_in_this_method": false}, "notes_on_the_results": {"notes": ["By Löwdin's projections, Cu's d orbitals hold 9.80 electrons, and dxy + dx²−y² − (dxz + dyz)/2 − dz² is +0.15, with z along the axis of Vzz. These counts move charge from anions to cations, so they compare only between sites with like neighbours, and to about 0.03 electron. A positive imbalance makes Vzz more positive, but uneven p orbitals, which aren't counted, often outweigh it.", "Where the asymmetry is near 1, Vzz's sign and axis say little.", "The remaining notes are on the crystal's structure and ground state.", "The magnetic order is undecided, since the lowest states are too close to rank with confidence.", "The gap depends on the order: in r²SCAN+U+rVV10 and on the same k-points, another state, with opposed spins and no net moment, has a gap that is 0.09 eV wider.", "The electrons with a U may settle in several states, and this is the lowest that a search found in this cell."]}, "run_times": {"this_property": ["r²SCAN+U+rVV10 single point with electric field gradients (10 atoms, 180 k-points, spin-polarised): 25 s on 16 vCPUs (Intel Xeon).", "r²SCAN+U+rVV10 single point (10 atoms, 180 k-points, spin-polarised): 35 s on 16 vCPUs (Intel Xeon).", "Together these used 16 vCPU-minutes."]}}